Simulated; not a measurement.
{"pair": "Ca–Hf", "atomic_numbers": [20, 72], "series": ["Short-range repulsion between Ca and another atom", "Short-range repulsion between Hf and another atom"], "about": "The energy of two neutral atoms as they're pushed together, over that of the separate atoms in the same method. It sets how an ion scatters and slows in plasma etching, sputtering and implantation. Each value is that of the lowest electronic state found with the nuclei at rest. A real collision can be too fast to stay in that state, and can eject electrons, and in a solid the neighbours change the last few eV.", "method": "All-electron calculations in PySCF, spin-unrestricted, with scalar relativity (spin-free X2C), Gaussian nuclei, density fitting and no spin–orbit coupling. The basis is Dyall's uncontracted all-electron triple-zeta one, to which we added even-tempered diffuse functions, and d and f functions in its gaps. It has no counterpoise correction. Of the functionals, r²SCAN is the main one, and only ωB97M-V has a term for dispersion.", "search": "At each distance r²SCAN searched the spins and the numbers of filled σ, π, δ and φ orbitals, in the like double-zeta basis, with real orbitals and the symmetry C2v. It moved one electron at a time, tried the neighbouring distances' configurations and orbitals, and tried opposite spins on the two atoms. The other methods ranked up to twelve of its configurations within 2 eV of its lowest, in that basis. Its own lowest few and each of theirs were then run in the triple-zeta basis, where each method gives its lowest. They all start from r²SCAN's orbitals, so they can miss a state that it puts higher or lacks, as where Hartree–Fock would part the two spins further, or slide into another of the same symmetry. No solution's stability was tested, so one may be a saddle point, and too high. For each free atom, up to eight within 2 eV were run in every method. A d-block atom was also run from every high-spin filling of its s and d orbitals, and of their hybrids. Under about 100 eV, Hartree–Fock then made a like search of its own for the pair, and gives the lower of its two results. MP2 and CCSD(T) weren't run on that search's states.", "correlated_methods": "CCSD(T) is unrestricted MP2 in the triple-zeta basis, plus the difference between CCSD(T) and MP2 in the double-zeta one, without its highest empty orbitals. For the pair it's the lowest over the configurations that are lowest in r²SCAN, ωB97M-V or MP2. A run with an amplitude over 0.6 has broken down, and isn't counted, for the pair or for an atom. CCSD(T) also needs the same Hartree–Fock determinant in both bases. So under 100 eV it isn't given where a jump in the difference between their MP2 correlation energies suggests otherwise, as at about 0.2% of points. MP2 and CCSD(T) correlate the outer 36 of the 92 electrons, and are given only at distances where a gap still lies between those and the rest. In MP2 tests of four heavy pairs that freeze shallow shells, that raised the repulsion by up to 4% at 20 to 110 eV, and by up to 16% at a few eV.", "formulas": "ZBL, Kr–C and Molière aren't calculations of this pair. They're the general screened Coulomb formulas that simulators of sputtering and implantation use, with the last two on Firsov's screening length, as in SDTrimSP's manual (Mutzke et al., report IPP 2019-02).", "numerical_checks": "A sample of 89 pairs was searched again, about twice as widely. Atoms with open d shells are the hardest to search, and there is one such atom in 39 of those pairs, and two in 14. Of the sample's 1845 distances, the second search was over 0.05 eV lower at 5 (at worst by 0.08 eV, for Mg–La at 2.2 Å, or 4% of its energy of 2.11 eV), and the first at 4 (at worst by 0.12 eV, for Br–Zr at 2 Å, or 7.1% of its energy of -1.67 eV). At 24 test geometries of 12 pairs, a much finer grid, exact integrals on the same density, and dropping fewer nearly dependent functions each moved r²SCAN's repulsion by at most 0.004 eV, and at most 0.7%.", "lab_check": "This sort of pair hasn't been checked against measurements, which we have only for pairs of noble gases. Pairs of noble gases missed our check against 26 curves of 14 pairs, which were fitted to the scattering of fast beams between 1954 and 1974, and mostly come from one review (Leonas, Sov. Phys. Usp. 15, 266 (1973)). At the middles of those curves, from 0.4 to 78 eV, r²SCAN's closest approach is off by a mean 5.4% (the mark was 5%, the signed mean is +3.7% and the worst 13%), CCSD(T)'s by 5.4% and the ZBL formula's by 9.7%. In its changes between pairs, of a mean 0.61 Å, r²SCAN is off by 21% (the mark was a third), with the right sign in 219 of the 222 over 0.1 Å.", "doubts": ["All the methods lack spin–orbit coupling, which is strong in Hf. In rough tests of six pairs with W, Pt, Pb or Bi (smeared r²SCAN without spin, in the double-zeta basis), it raised the repulsion by 8 to 48% at 2 to 5 eV, and moved it by up to 5% near 35 eV, and by at most 0.6% over 200 eV. So the last few eV are probably too low, and the free atom's spin needn't be the real one's."], "free_atoms_in_r²SCAN": {"Ca": {"spin": 0, "highest_filled_level_eV": -3.83}, "Hf": {"spin": 2, "highest_filled_level_eV": -3.78}}, "energies_eV": [{"distance_Å": 0.3, "r²SCAN": 8238.4, "LDA": 8222.3, "PBE0": 8235.1, "ωB97M-V": 8239.8, "Hartree–Fock": 8240.6, "ZBL": 8988.9, "Kr–C": 8423.2, "Molière": 8931.4}, {"distance_Å": 0.35, "r²SCAN": 5489.2, "LDA": 5476.0, "PBE0": 5486.8, "ωB97M-V": 5491.2, "Hartree–Fock": 5491.3, "ZBL": 6033.9, "Kr–C": 5639.3, "Molière": 6254.0}, {"distance_Å": 0.4, "r²SCAN": 3767.6, "LDA": 3756.2, "PBE0": 3765.8, "ωB97M-V": 3769.6, "Hartree–Fock": 3770.0, "ZBL": 4191.4, "Kr–C": 3898.2, "Molière": 4516.3}, {"distance_Å": 0.45, "r²SCAN": 2628.8, "LDA": 2619.5, "PBE0": 2627.6, "ωB97M-V": 2630.6, "Hartree–Fock": 2630.6, "MP2": 2627.6, "CCSD(T)": 2629.2, "ZBL": 2992.5, "Kr–C": 2765.1, "Molière": 3333.9}, {"distance_Å": 0.5, "r²SCAN": 1875.4, "LDA": 1867.6, "PBE0": 1874.8, "ωB97M-V": 1877.3, "Hartree–Fock": 1877.8, "MP2": 1873.2, "CCSD(T)": 1875.3, "ZBL": 2184.8, "Kr–C": 2003.8, "Molière": 2501.1}, {"distance_Å": 0.6, "r²SCAN": 1026.3, "LDA": 1020.2, "PBE0": 1026.5, "ωB97M-V": 1028.4, "Hartree–Fock": 1031.1, "MP2": 1024.1, "CCSD(T)": 1026.9, "ZBL": 1226.9, "Kr–C": 1107.9, "Molière": 1456.5}, {"distance_Å": 0.7, "r²SCAN": 600.2, "LDA": 595.1, "PBE0": 601.0, "ωB97M-V": 602.6, "Hartree–Fock": 607.4, "MP2": 598.5, "CCSD(T)": 601.9, "ZBL": 726.2, "Kr–C": 645.8, "Molière": 875.3}, {"distance_Å": 0.8, "r²SCAN": 359.8, "LDA": 355.5, "PBE0": 360.9, "ωB97M-V": 362.4, "Hartree–Fock": 368.6, "MP2": 358.0, "CCSD(T)": 361.9, "ZBL": 446.8, "Kr–C": 391.3, "Molière": 537.7}, {"distance_Å": 0.9, "r²SCAN": 221.3, "LDA": 217.6, "PBE0": 222.7, "ωB97M-V": 224.2, "Hartree–Fock": 230.8, "MP2": 219.2, "CCSD(T)": 223.5, "ZBL": 283.5, "Kr–C": 244.0, "Molière": 335.6}, {"distance_Å": 1.0, "r²SCAN": 139.8, "LDA": 136.6, "PBE0": 141.4, "ωB97M-V": 142.7, "Hartree–Fock": 150.3, "MP2": 138.1, "CCSD(T)": 142.1, "ZBL": 184.4, "Kr–C": 155.4, "Molière": 212.1}, {"distance_Å": 1.1, "r²SCAN": 90.94, "LDA": 88.36, "PBE0": 92.14, "ωB97M-V": 93.35, "Hartree–Fock": 99.21, "MP2": 90.4, "CCSD(T)": 93.44, "ZBL": 122.6, "Kr–C": 100.6, "Molière": 135.5}, {"distance_Å": 1.2, "r²SCAN": 59.73, "LDA": 57.46, "PBE0": 60.8, "ωB97M-V": 61.97, "Hartree–Fock": 67.31, "MP2": 59.63, "CCSD(T)": 62.27, "ZBL": 83.1, "Kr–C": 65.96, "Molière": 87.22}, {"distance_Å": 1.3, "r²SCAN": 39.68, "LDA": 37.66, "PBE0": 40.63, "ωB97M-V": 41.76, "Hartree–Fock": 46.6, "MP2": 39.86, "CCSD(T)": 42.16, "ZBL": 57.33, "Kr–C": 43.66, "Molière": 56.55}, {"distance_Å": 1.4, "r²SCAN": 26.44, "LDA": 24.64, "PBE0": 27.3, "ωB97M-V": 28.38, "Hartree–Fock": 32.7, "MP2": 26.84, "CCSD(T)": 28.78, "ZBL": 40.18, "Kr–C": 29.12, "Molière": 36.88}, {"distance_Å": 1.5, "r²SCAN": 17.6, "LDA": 16.01, "PBE0": 18.38, "ωB97M-V": 19.4, "Hartree–Fock": 23.18, "MP2": 18.23, "CCSD(T)": 19.78, "ZBL": 28.59, "Kr–C": 19.55, "Molière": 24.18}, {"distance_Å": 1.6, "r²SCAN": 11.71, "LDA": 10.33, "PBE0": 12.44, "ωB97M-V": 13.39, "Hartree–Fock": 16.44, "MP2": 12.57, "CCSD(T)": 13.75, "ZBL": 20.61, "Kr–C": 13.19, "Molière": 15.92}, {"distance_Å": 1.8, "r²SCAN": 5.126, "LDA": 3.927, "PBE0": 5.802, "ωB97M-V": 6.411, "Hartree–Fock": 8.683, "MP2": 6.35, "CCSD(T)": 6.845, "ZBL": 11.1, "Kr–C": 6.082, "Molière": 6.982}, {"distance_Å": 2.0, "r²SCAN": 2.098, "LDA": 1.144, "PBE0": 2.722, "ωB97M-V": 3.238, "Hartree–Fock": 4.981, "MP2": 3.749, "CCSD(T)": 3.664, "ZBL": 6.215, "Kr–C": 2.842, "Molière": 3.1}, {"distance_Å": 2.2, "r²SCAN": 0.732, "LDA": 0.109, "PBE0": 1.356, "ωB97M-V": 1.982, "Hartree–Fock": 2.937, "MP2": 2.029, "CCSD(T)": 2.279, "ZBL": 3.59, "Kr–C": 1.342, "Molière": 1.391}, {"distance_Å": 2.4, "r²SCAN": 0.043, "LDA": -0.422, "PBE0": 0.497, "ωB97M-V": 1.07, "Hartree–Fock": 1.627, "MP2": 1.025, "CCSD(T)": 1.122, "ZBL": 2.124, "Kr–C": 0.639, "Molière": 0.629}, {"distance_Å": 2.6, "r²SCAN": -0.399, "LDA": -0.894, "PBE0": -0.069, "ωB97M-V": 0.506, "Hartree–Fock": 0.8, "MP2": 0.634, "CCSD(T)": 0.489, "ZBL": 1.28, "Kr–C": 0.307, "Molière": 0.286}, {"distance_Å": 2.8, "r²SCAN": -0.639, "LDA": -1.049, "PBE0": -0.294, "ωB97M-V": 0.287, "Hartree–Fock": 0.32, "MP2": 0.519, "CCSD(T)": 0.215, "ZBL": 0.782, "Kr–C": 0.148, "Molière": 0.131}], "closest_approach": {"about": "The turning point of a head-on collision with that energy in the centre-of-mass frame, by interpolating each method's energies.", "values": [{"energy_eV": 1, "distance_Å": {"r²SCAN": 2.148, "LDA": 2.019, "PBE0": 2.273, "ωB97M-V": 2.419, "Hartree–Fock": 2.542, "MP2": 2.409, "CCSD(T)": 2.43, "ZBL": 2.699, "Kr–C": 2.279, "Molière": 2.283}, "formulas'_errors_in_%_of_r²SCAN's_distance": {"ZBL": 25.7, "Kr–C": 6.1, "Molière": 6.3}, "of_the_methods_but_Hartree–Fock": {"spread_in_%_of_r²SCAN's_distance": 19.1, "against_ZBL": "all stop the atoms closer together"}}, {"energy_eV": 3, "distance_Å": {"r²SCAN": 1.922, "LDA": 1.849, "PBE0": 1.973, "ωB97M-V": 2.028, "Hartree–Fock": 2.192, "MP2": 2.076, "CCSD(T)": 2.085, "ZBL": 2.268, "Kr–C": 1.986, "Molière": 2.008}, "formulas'_errors_in_%_of_r²SCAN's_distance": {"ZBL": 18.0, "Kr–C": 3.3, "Molière": 4.5}, "of_the_methods_but_Hartree–Fock": {"spread_in_%_of_r²SCAN's_distance": 12.2, "against_ZBL": "all stop the atoms closer together"}}, {"energy_eV": 10, "distance_Å": {"r²SCAN": 1.639, "LDA": 1.607, "PBE0": 1.657, "ωB97M-V": 1.678, "Hartree–Fock": 1.753, "MP2": 1.664, "CCSD(T)": 1.689, "ZBL": 1.835, "Kr–C": 1.671, "Molière": 1.712}, "formulas'_errors_in_%_of_r²SCAN's_distance": {"ZBL": 12.0, "Kr–C": 2.0, "Molière": 4.5}, "of_the_methods_but_Hartree–Fock": {"spread_in_%_of_r²SCAN's_distance": 5.0, "against_ZBL": "all stop the atoms closer together"}}, {"energy_eV": 30, "distance_Å": {"r²SCAN": 1.369, "LDA": 1.354, "PBE0": 1.376, "ωB97M-V": 1.386, "Hartree–Fock": 1.425, "MP2": 1.372, "CCSD(T)": 1.389, "ZBL": 1.486, "Kr–C": 1.393, "Molière": 1.449}, "formulas'_errors_in_%_of_r²SCAN's_distance": {"ZBL": 8.5, "Kr–C": 1.7, "Molière": 5.8}, "of_the_methods_but_Hartree–Fock": {"spread_in_%_of_r²SCAN's_distance": 2.6, "against_ZBL": "all stop the atoms closer together"}}, {"energy_eV": 100, "distance_Å": {"r²SCAN": 1.078, "LDA": 1.071, "PBE0": 1.081, "ωB97M-V": 1.083, "Hartree–Fock": 1.098, "MP2": 1.076, "CCSD(T)": 1.084, "ZBL": 1.152, "Kr–C": 1.101, "Molière": 1.169}, "formulas'_errors_in_%_of_r²SCAN's_distance": {"ZBL": 6.9, "Kr–C": 2.2, "Molière": 8.5}, "of_the_methods_but_Hartree–Fock": {"spread_in_%_of_r²SCAN's_distance": 1.1, "against_ZBL": "all stop the atoms closer together"}}, {"energy_eV": 300, "distance_Å": {"r²SCAN": 0.837, "LDA": 0.834, "PBE0": 0.838, "ωB97M-V": 0.839, "Hartree–Fock": 0.843, "MP2": 0.835, "CCSD(T)": 0.838, "ZBL": 0.887, "Kr–C": 0.856, "Molière": 0.924}, "formulas'_errors_in_%_of_r²SCAN's_distance": {"ZBL": 6.0, "Kr–C": 2.3, "Molière": 10.5}, "of_the_methods_but_Hartree–Fock": {"spread_in_%_of_r²SCAN's_distance": 0.6, "against_ZBL": "all stop the atoms closer together"}}, {"energy_eV": 1000, "distance_Å": {"r²SCAN": 0.605, "LDA": 0.604, "PBE0": 0.605, "ωB97M-V": 0.605, "Hartree–Fock": 0.605, "MP2": 0.604, "CCSD(T)": 0.605, "ZBL": 0.638, "Kr–C": 0.618, "Molière": 0.673}, "formulas'_errors_in_%_of_r²SCAN's_distance": {"ZBL": 5.5, "Kr–C": 2.3, "Molière": 11.4}, "of_the_methods_but_Hartree–Fock": {"spread_in_%_of_r²SCAN's_distance": 0.2, "against_ZBL": "all stop the atoms closer together"}}, {"energy_eV": 3000, "distance_Å": {"r²SCAN": 0.4313, "LDA": 0.4308, "PBE0": 0.4312, "ωB97M-V": 0.4314, "Hartree–Fock": 0.4314, "ZBL": 0.4496, "Kr–C": 0.4378, "Molière": 0.4681}, "formulas'_errors_in_%_of_r²SCAN's_distance": {"ZBL": 4.2, "Kr–C": 1.5, "Molière": 8.5}, "of_the_methods_but_Hartree–Fock": {"spread_in_%_of_r²SCAN's_distance": 0.1, "against_ZBL": "all stop the atoms closer together"}}]}, "momentum_transfer_cross_section": {"about": "The classical scattering integral of 1 − cos θ over the impact area, at that energy in the centre-of-mass frame, by our own quadrature. A calculated curve counts only where it's positive, so the pair's attraction is left out. The nuclear stopping is the energy that the moving atom loses to one at rest, integrated over the impact area, and so is that area times half its loss in a head-on collision. It's for the elements' mean masses, and leaves out electronic stopping.", "values": [{"energy_eV": 100, "area_Å²": {"r²SCAN": 4.24, "LDA": 4.19, "PBE0": 4.26, "ωB97M-V": 4.29, "Hartree–Fock": 4.44, "CCSD(T)": 4.29, "ZBL": 4.86, "Kr–C": 4.4, "Molière": 4.89}, "formulas'_errors_in_%_of_r²SCAN's_area": {"ZBL": 14.4, "Kr–C": 3.8, "Molière": 15.2}, "nuclear_stopping": {"Ca on Hf": {"energy_in_the_laboratory_eV": 122, "eV_Å²": {"r²SCAN": 156.0, "ZBL": 178.0}}, "Hf on Ca": {"energy_in_the_laboratory_eV": 545, "eV_Å²": {"r²SCAN": 693.0, "ZBL": 793.0}}}}, {"energy_eV": 300, "area_Å²": {"r²SCAN": 2.62, "LDA": 2.6, "PBE0": 2.62, "ωB97M-V": 2.63, "Hartree–Fock": 2.67, "CCSD(T)": 2.62, "ZBL": 2.95, "Kr–C": 2.74, "Molière": 3.15}, "formulas'_errors_in_%_of_r²SCAN's_area": {"ZBL": 12.8, "Kr–C": 4.7, "Molière": 20.6}, "nuclear_stopping": {"Ca on Hf": {"energy_in_the_laboratory_eV": 367, "eV_Å²": {"r²SCAN": 288.0, "ZBL": 325.0}}, "Hf on Ca": {"energy_in_the_laboratory_eV": 1636, "eV_Å²": {"r²SCAN": 1280.0, "ZBL": 1450.0}}}}, {"energy_eV": 1000, "area_Å²": {"r²SCAN": 1.42, "LDA": 1.42, "PBE0": 1.43, "ωB97M-V": 1.43, "Hartree–Fock": 1.43, "CCSD(T)": 1.42, "ZBL": 1.59, "Kr–C": 1.49, "Molière": 1.76}, "formulas'_errors_in_%_of_r²SCAN's_area": {"ZBL": 11.3, "Kr–C": 4.3, "Molière": 23.6}, "nuclear_stopping": {"Ca on Hf": {"energy_in_the_laboratory_eV": 1225, "eV_Å²": {"r²SCAN": 522.0, "ZBL": 581.0}}, "Hf on Ca": {"energy_in_the_laboratory_eV": 5454, "eV_Å²": {"r²SCAN": 2330.0, "ZBL": 2590.0}}}}, {"energy_eV": 3000, "area_Å²": {"r²SCAN": 0.746, "LDA": 0.744, "PBE0": 0.746, "ωB97M-V": 0.746, "Hartree–Fock": 0.746, "ZBL": 0.822, "Kr–C": 0.777, "Molière": 0.91}, "formulas'_errors_in_%_of_r²SCAN's_area": {"ZBL": 10.2, "Kr–C": 4.1, "Molière": 22.0}, "nuclear_stopping": {"Ca on Hf": {"energy_in_the_laboratory_eV": 3674, "eV_Å²": {"r²SCAN": 821.0, "ZBL": 904.0}}, "Hf on Ca": {"energy_in_the_laboratory_eV": 16361, "eV_Å²": {"r²SCAN": 3660.0, "ZBL": 4030.0}}}}]}, "electronic_states": {"about": "In r²SCAN. The screening is the energy as a share of the bare nuclei's repulsion. The spin is the excess of electrons with one spin over those with the other, or 2S. Where S² is well over S(S + 1), the determinant mixes several spin states, and its spin needn't be the true ground state's. Other methods' spins are given where their lowest configuration's differs. A dipole is positive if the second atom's end is. The next configuration's energy is over the lowest's, and is given only where one that was run lies within 1 eV. It has to differ in its numbers of σ, π, δ or φ electrons, or of doubly filled orbitals.", "values": [{"distance_Å": 0.3, "screening": 0.119, "electrons": "33 σ, 39 π, 16 δ, 4 φ", "spin": 2, "S²": 2.01, "highest_filled_level_eV": -4.67, "dipole_D": -0.32, "next_configuration_eV": 0.55, "starts_tried": 13}, {"distance_Å": 0.35, "screening": 0.0927, "electrons": "33 σ, 39 π, 16 δ, 4 φ", "spin": 2, "S²": 2.01, "highest_filled_level_eV": -4.46, "dipole_D": -0.9, "spin_in_other_methods": {"Hartree–Fock": 4}, "next_configuration_eV": 0.3, "starts_tried": 15}, {"distance_Å": 0.4, "screening": 0.0727, "electrons": "34 σ, 38 π, 16 δ, 4 φ", "spin": 2, "S²": 2.08, "highest_filled_level_eV": -5.36, "dipole_D": -1.1, "starts_tried": 14}, {"distance_Å": 0.45, "screening": 0.057, "electrons": "34 σ, 38 π, 16 δ, 4 φ", "spin": 2, "S²": 2.05, "highest_filled_level_eV": -5.16, "dipole_D": -1.23, "starts_tried": 14}, {"distance_Å": 0.5, "screening": 0.0452, "electrons": "34 σ, 38 π, 16 δ, 4 φ", "spin": 2, "S²": 2.03, "highest_filled_level_eV": -5.13, "dipole_D": -1.45, "next_configuration_eV": 0.98, "starts_tried": 14}, {"distance_Å": 0.6, "screening": 0.0297, "electrons": "34 σ, 38 π, 16 δ, 4 φ", "spin": 2, "S²": 2.01, "highest_filled_level_eV": -4.86, "dipole_D": -1.44, "next_configuration_eV": 0.71, "starts_tried": 14}, {"distance_Å": 0.7, "screening": 0.0203, "electrons": "34 σ, 38 π, 16 δ, 4 φ", "spin": 2, "S²": 2.01, "highest_filled_level_eV": -4.75, "dipole_D": -0.88, "next_configuration_eV": 0.56, "starts_tried": 14}, {"distance_Å": 0.8, "screening": 0.0139, "electrons": "34 σ, 38 π, 16 δ, 4 φ", "spin": 2, "S²": 2.02, "highest_filled_level_eV": -4.81, "dipole_D": -0.07, "next_configuration_eV": 0.89, "starts_tried": 17}, {"distance_Å": 0.9, "screening": 0.0096, "electrons": "35 σ, 37 π, 16 δ, 4 φ", "spin": 2, "S²": 2.01, "highest_filled_level_eV": -4.33, "dipole_D": -0.81, "next_configuration_eV": 0.35, "starts_tried": 21}, {"distance_Å": 1.0, "screening": 0.00674, "electrons": "36 σ, 36 π, 16 δ, 4 φ", "spin": 0, "S²": 0.0, "highest_filled_level_eV": -4.3, "dipole_D": -0.35, "next_configuration_eV": 0.65, "starts_tried": 18}, {"distance_Å": 1.1, "screening": 0.00482, "electrons": "36 σ, 37 π, 15 δ, 4 φ", "spin": 2, "S²": 2.0, "highest_filled_level_eV": -3.77, "dipole_D": -0.06, "spin_in_other_methods": {"LDA": 4, "PBE0": 4, "ωB97M-V": 4, "Hartree–Fock": 4, "CCSD(T)": 4}, "next_configuration_eV": 0.01, "starts_tried": 22}, {"distance_Å": 1.2, "screening": 0.00346, "electrons": "36 σ, 38 π, 14 δ, 4 φ", "spin": 4, "S²": 6.01, "highest_filled_level_eV": -3.85, "dipole_D": -0.22, "next_configuration_eV": 0.69, "starts_tried": 24}, {"distance_Å": 1.3, "screening": 0.00249, "electrons": "36 σ, 38 π, 14 δ, 4 φ", "spin": 4, "S²": 6.01, "highest_filled_level_eV": -3.5, "dipole_D": -0.47, "next_configuration_eV": 0.75, "starts_tried": 22}, {"distance_Å": 1.4, "screening": 0.00179, "electrons": "36 σ, 38 π, 14 δ, 4 φ", "spin": 4, "S²": 6.02, "highest_filled_level_eV": -3.0, "dipole_D": -0.81, "next_configuration_eV": 0.74, "starts_tried": 24}, {"distance_Å": 1.5, "screening": 0.00127, "electrons": "36 σ, 38 π, 14 δ, 4 φ", "spin": 4, "S²": 6.02, "highest_filled_level_eV": -2.67, "dipole_D": -1.17, "next_configuration_eV": 0.57, "starts_tried": 22}, {"distance_Å": 1.6, "screening": 0.000904, "electrons": "36 σ, 38 π, 14 δ, 4 φ", "spin": 4, "S²": 6.02, "highest_filled_level_eV": -2.47, "dipole_D": -1.57, "next_configuration_eV": 0.36, "starts_tried": 21}, {"distance_Å": 1.8, "screening": 0.000445, "electrons": "37 σ, 38 π, 13 δ, 4 φ", "spin": 4, "S²": 6.02, "highest_filled_level_eV": -2.73, "dipole_D": -5.57, "spin_in_other_methods": {"LDA": 0, "ωB97M-V": 0, "MP2": 0, "CCSD(T)": 0}, "next_configuration_eV": 0.2, "starts_tried": 25}, {"distance_Å": 2.0, "screening": 0.000202, "electrons": "37 σ, 38 π, 13 δ, 4 φ", "spin": 4, "S²": 6.03, "highest_filled_level_eV": -2.94, "dipole_D": -5.03, "spin_in_other_methods": {"LDA": 0, "PBE0": 0, "ωB97M-V": 0, "MP2": 0, "CCSD(T)": 0}, "next_configuration_eV": 0.21, "starts_tried": 26}, {"distance_Å": 2.2, "screening": 7.77e-05, "electrons": "37 σ, 38 π, 13 δ, 4 φ", "spin": 4, "S²": 6.05, "highest_filled_level_eV": -2.74, "dipole_D": -4.54, "spin_in_other_methods": {"LDA": 0, "ωB97M-V": 0, "Hartree–Fock": 2}, "next_configuration_eV": 0.23, "starts_tried": 20}, {"distance_Å": 2.4, "screening": 5e-06, "electrons": "37 σ, 38 π, 13 δ, 4 φ", "spin": 4, "S²": 6.1, "highest_filled_level_eV": -2.89, "dipole_D": -2.54, "spin_in_other_methods": {"Hartree–Fock": 2}, "next_configuration_eV": 0.14, "starts_tried": 24}, {"distance_Å": 2.6, "screening": -5e-05, "electrons": "37 σ, 38 π, 13 δ, 4 φ", "spin": 4, "S²": 6.1, "highest_filled_level_eV": -3.15, "dipole_D": -1.63, "spin_in_other_methods": {"Hartree–Fock": 2}, "next_configuration_eV": 0.07, "starts_tried": 20}, {"distance_Å": 2.8, "screening": -8.63e-05, "electrons": "37 σ, 38 π, 13 δ, 4 φ", "spin": 4, "S²": 6.07, "highest_filled_level_eV": -3.18, "dipole_D": -1.3, "spin_in_other_methods": {"Hartree–Fock": 2}, "next_configuration_eV": 0.13, "starts_tried": 20}]}, "convergence_with_the_basis": [{"distance_Å": 0.45, "r²SCAN_eV": {"double_zeta": 2657.0, "triple_zeta": 2628.8, "quadruple_zeta": 2625.6}, "triple_over_quadruple_in_%": 0.1}, {"distance_Å": 0.8, "r²SCAN_eV": {"double_zeta": 370.5, "triple_zeta": 359.8, "quadruple_zeta": 358.6}, "triple_over_quadruple_in_%": 0.3}, {"distance_Å": 1.4, "r²SCAN_eV": {"double_zeta": 27.35, "triple_zeta": 26.44, "quadruple_zeta": 26.15}, "triple_over_quadruple_in_%": 1.1}, {"distance_Å": 2.0, "r²SCAN_eV": {"double_zeta": 2.304, "triple_zeta": 2.098, "quadruple_zeta": 2.072}, "triple_over_quadruple_in_%": 1.3}], "against_VASP": {"about": "How close VASP's PAW files can come. These are other runs than those above: r²SCAN without spin and with Fermi smearing of 0.3 eV, for the pair and its atoms, so that both codes treat spin and occupations alike. The values are free energies. VASP had its PBE-made files, a cubic box of 11 Å and the stated cutoff. Its error is against PySCF with all electrons, and includes those of its frozen cores, its overlapping spheres, its cutoff and its box, and that of PySCF's basis. The box's reached 3.5% in tests with Cs, at 3 eV. VASP's error is given as a percentage only where the all-electron repulsion is over 3 eV. A null is a run that didn't converge or finish, as VASP's may not where its spheres overlap far.", "values": [{"distance_Å": 1.0, "all_electrons_eV": 139.5, "VASP_eV": {"Ca_pv and Hf at 400 eV": 44.34, "Ca_sv and Hf_pv at 400 eV": 126.1, "Ca_sv_GW and Hf_sv_GW at 900 eV": 153.4}, "error_in_%": {"Ca_pv and Hf at 400 eV": -68.2, "Ca_sv and Hf_pv at 400 eV": -9.6, "Ca_sv_GW and Hf_sv_GW at 900 eV": 10.0}}, {"distance_Å": 1.1, "all_electrons_eV": 90.38, "VASP_eV": {"Ca_pv and Hf at 400 eV": 29.3, "Ca_sv and Hf_pv at 400 eV": 90.08, "Ca_sv_GW and Hf_sv_GW at 900 eV": 103.0}, "error_in_%": {"Ca_pv and Hf at 400 eV": -67.6, "Ca_sv and Hf_pv at 400 eV": -0.3, "Ca_sv_GW and Hf_sv_GW at 900 eV": 14.0}}, {"distance_Å": 1.2, "all_electrons_eV": 59.78, "VASP_eV": {"Ca_pv and Hf at 400 eV": 19.8, "Ca_sv and Hf_pv at 400 eV": 68.92, "Ca_sv_GW and Hf_sv_GW at 900 eV": 68.58}, "error_in_%": {"Ca_pv and Hf at 400 eV": -66.9, "Ca_sv and Hf_pv at 400 eV": 15.3, "Ca_sv_GW and Hf_sv_GW at 900 eV": 14.7}}, {"distance_Å": 1.3, "all_electrons_eV": 39.91, "VASP_eV": {"Ca_pv and Hf at 400 eV": 13.57, "Ca_sv and Hf_pv at 400 eV": 49.88, "Ca_sv_GW and Hf_sv_GW at 900 eV": 45.16}, "error_in_%": {"Ca_pv and Hf at 400 eV": -66.0, "Ca_sv and Hf_pv at 400 eV": 25.0, "Ca_sv_GW and Hf_sv_GW at 900 eV": 13.2}}, {"distance_Å": 1.4, "all_electrons_eV": 26.64, "VASP_eV": {"Ca_pv and Hf at 400 eV": 9.25, "Ca_sv and Hf_pv at 400 eV": 32.78, "Ca_sv_GW and Hf_sv_GW at 900 eV": 29.49}, "error_in_%": {"Ca_pv and Hf at 400 eV": -65.3, "Ca_sv and Hf_pv at 400 eV": 23.0, "Ca_sv_GW and Hf_sv_GW at 900 eV": 10.7}}, {"distance_Å": 1.5, "all_electrons_eV": 17.68, "VASP_eV": {"Ca_pv and Hf at 400 eV": 6.322, "Ca_sv and Hf_pv at 400 eV": 20.74, "Ca_sv_GW and Hf_sv_GW at 900 eV": 19.16}, "error_in_%": {"Ca_pv and Hf at 400 eV": -64.2, "Ca_sv and Hf_pv at 400 eV": 17.3, "Ca_sv_GW and Hf_sv_GW at 900 eV": 8.4}}, {"distance_Å": 1.6, "all_electrons_eV": 11.6, "VASP_eV": {"Ca_pv and Hf at 400 eV": 4.369, "Ca_sv and Hf_pv at 400 eV": 12.9, "Ca_sv_GW and Hf_sv_GW at 900 eV": 12.35}, "error_in_%": {"Ca_pv and Hf at 400 eV": -62.3, "Ca_sv and Hf_pv at 400 eV": 11.3, "Ca_sv_GW and Hf_sv_GW at 900 eV": 6.5}}, {"distance_Å": 1.8, "all_electrons_eV": 4.712, "VASP_eV": {"Ca_pv and Hf at 400 eV": 2.156, "Ca_sv and Hf_pv at 400 eV": 4.907, "Ca_sv_GW and Hf_sv_GW at 900 eV": 4.854}, "error_in_%": {"Ca_pv and Hf at 400 eV": -54.2, "Ca_sv and Hf_pv at 400 eV": 4.1, "Ca_sv_GW and Hf_sv_GW at 900 eV": 3.0}}, {"distance_Å": 2.0, "all_electrons_eV": 1.676, "VASP_eV": {"Ca_pv and Hf at 400 eV": 1.009, "Ca_sv and Hf_pv at 400 eV": 1.756, "Ca_sv_GW and Hf_sv_GW at 900 eV": 1.646}}, {"distance_Å": 2.2, "all_electrons_eV": 0.328, "VASP_eV": {"Ca_pv and Hf at 400 eV": 0.254, "Ca_sv and Hf_pv at 400 eV": 0.379, "Ca_sv_GW and Hf_sv_GW at 900 eV": 0.279}}]}, "run_times": ["a free atom's levels in PySCF, in r²SCAN and then Hartree–Fock, to choose its frozen core, 2 runs (1 atoms): 3 to 20 s each on 16 vCPUs (AMD EPYC).", "all-electron runs of a free atom in PySCF: a search of its configurations in r²SCAN, and then LDA, PBE0, ωB97M-V, Hartree–Fock, MP2 and CCSD(T), 2 runs (1 atoms): 25 to 361 s each on 16 vCPUs (AMD EPYC).", "all-electron runs of the pair at each distance in PySCF: a search of its configurations in r²SCAN, and then LDA, PBE0, ωB97M-V, Hartree–Fock, MP2 and CCSD(T) (2 atoms): 15,074 s on 32 vCPUs (Intel Xeon).", "a search of the pair's configurations, in all-electron Hartree–Fock in PySCF (2 atoms): 12,221 s on 16 vCPUs (AMD EPYC).", "all-electron runs of a free atom in PySCF, from each high-spin filling of its s and d orbitals: r²SCAN, LDA, PBE0, ωB97M-V, Hartree–Fock, MP2 and CCSD(T) (1 atoms): 365 s on 16 vCPUs (Intel Xeon).", "all-electron r²SCAN single points without spin in PySCF, of the pair and its atoms (2 atoms): 138 s on 16 vCPUs (AMD EPYC)."]}